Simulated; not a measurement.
{"formula": "U2W3Si4", "space_group": "P2_1/c", "property": "surface energy and work function", "of": {"face": "(1 0 0)", "termination": "Si, with U at 0.63 Å beneath it as cut"}, "method": {"name": "r²SCAN on a slab", "program": "dft", "known_error": "In our r²SCAN tests on four faces of Fe and Ni, work functions were 0.25 to 1.0 eV too low, and Fe's mean surface energy matched measurement; other magnets' are untested."}, "notes": ["The slab was started in the crystal's magnetic order, and no other was tried at the face.", "Its f electrons can settle in other orbitals than the crystal's, which isn't checked directly. In our tests that moved a metal's surface energy by about 0.1 J/m², and made an oxide's far too high.", "The surface stress is rough: in our test on one face of a metal, it went from 0.8 to 1.9 N/m with the mesh and the thickness.", "The moments are sizes, for each element's outermost atoms, however deep those lie. Each is within a sphere whose radius is about 0.4 of its atom's shortest bond, so a change in that bond at the face changes the value by that alone.", "The cut breaks 17.2 U–Si (2.92 to 3.01 Å), 17.2 U–W (3.24 to 3.61 Å), 8.6 W–Si (2.61 Å), 4.3 Si–Si (2.53 Å) and 4.3 U–U (3.34 Å) bonds per nm², for the two new faces together.", "The slab is bare and stoichiometric. A learned potential (PET-OMat) chose its cut and starting positions, from which r²SCAN relaxed it. A reconstruction may have been missed, and no other thickness was tried.", "The values leave out spin–orbit coupling.", "The remaining notes are on the crystal's structure and ground state.", "A partly filled 5f shell has several states in r²SCAN, and a calculation can end in one that is up to 0.1 eV per atom above the lowest, with another gap and another ranking of the magnetic orders. In our tests, r²SCAN's volumes for metals with moments on uranium ran from 4% too small to 7% too large.", "DFT can miss strong correlation in the 5f bands of uranium, so the real states at the Fermi level may be quite different.", "r²SCAN can give a metal moments that are too large, or that the real one lacks, and can choose the wrong order."], "caution": "The crystal's structure or ground state is in some doubt; see the notes after the results.", "values": {"surface_energy_J_per_m2": 1.61, "work_function_eV": 3.78, "tensile_surface_stress_averaged_over_directions_N_per_m": 2.9, "outer_atoms_move_out_from_slab_middle_A": {"Si": 0.0}, "moment_within_spheres_of_topmost_atoms_μB": {"U": 2.29}, "their_moment_within_spheres_in_the_crystal_μB": {"U": 1.92}}, "structure": {"cell": {"a": 6.877, "b": 6.907, "c": 6.733, "beta": 109.44}, "sites": [["U", "4e", 0.3121, 0.1656, 0.4418], ["W", "2a", 0, 0, 0], ["W", "4e", 0.2547, 0.6633, 0.2469], ["Si", "4e", 0.0024, 0.633, 0.869], ["Si", "4e", 0.4094, 0.5434, 0.6291]], "relaxed_in": "r²SCAN", "starting_structure": "a calculated one from the Materials Project", "slab": {"atoms": 36, "thickness_A": 13.0, "surface_cell": {"a": 6.73, "b": 6.91, "gamma": 90.0}}}, "ground_state": {"method": "r²SCAN", "program": "dft", "energy_above_hull_meV_per_atom": 0, "magnetic_order": "ferromagnetic"}, "notes_on_the_results": {"notes": ["The remaining notes are on the crystal's structure and ground state.", "The ground state's moments on uranium are the spins alone, without the orbital moments that spin–orbit coupling brings. The real moments on uranium, and their order, may be quite different, and in many such metals they vanish."]}, "run_times": {"this_property": ["The learned potential PET-OMat, first guess at the structure, which DFT may not use (18 atoms): 9 s on 4 vCPUs (AMD EPYC).", "The learned potential PET-OMat, screening and relaxations of candidate slabs, 3 runs (at most 96 atoms): from 59 s (1 face) to 3.5 min (15 faces) on 16 vCPUs (AMD EPYC), summing to 5.8 min.", "r²SCAN relaxation in a fixed cell, 4 runs (spin-polarised, cell with vacuum): from 3.5 min (36 atoms, 36 k-points, 6 steps) to 13 min (72 atoms, 18 k-points, 8 steps) on 16 vCPUs (AMD EPYC), summing to 27 min.", "r²SCAN single point, 8 runs (spin-polarised): from 1.9 min (18 atoms, 720 k-points) to 9.0 min (72 atoms, 32 k-points, cell with vacuum) on 16 vCPUs (AMD EPYC), summing to 29 min.", "Together these used 16 vCPU-hours.", "These runs were for 4 cuts of its faces together."]}}